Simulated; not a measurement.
{"title": "A matched pair for the selective deposition of Mo: Mo(MeCp)(CO)₂(NO), with no inhibitor, on oxidised Ru and on SiO₂", "precursor": "Mo(MeCp)(CO)₂(NO) [dicarbonyl(methylcyclopentadienyl)(nitrosyl)molybdenum]", "co-reactant": "H₂ [hydrogen]", "series": ["Selective deposition: Mo(MeCp)(CO)₂(NO) [dicarbonyl(methylcyclopentadienyl)(nitrosyl)molybdenum], with no inhibitor, on two surfaces. The first is each member in turn, and the second is amorphous SiO₂ with 4.1 OH per nm²", "Selective deposition: each precursor, with no inhibitor, on two surfaces. The first is a disordered RuO₂ layer on Ru(0001), with 3.8 OH per nm² (a model of ruthenium's native oxide), and the second is amorphous SiO₂ with 4.1 OH per nm²"], "method": "Plane-wave PAW DFT, on periodic slabs. Learned potentials quenched any glass and proposed the poses and paths, and r²SCAN+rVV10 refined the lowest, so it gives the structures, bond lengths and charges. The other functionals' energies are single points on those structures, with hybrids only where the slab has a gap. A lower pose or path may exist, and only a few sorts of first reaction were searched.", "known_errors": "Such calculations failed our test of whether they predict a measured selectivity. A kinetic rule, which we fixed beforehand, turned their energies into a call of growth on one surface, on the other, or with no selectivity. It was right for 22 of 50 published cases (44%), where always saying “no selectivity” is right for 25. Of the 25 selective cases it got 6 and had 3 backwards, and it called 9 of the other 25 selective. Where all the functionals agreed it was right for 19 of 38. On 24 further cases it got 11, as does that same guess. This tests the slabs, the energies and that rule together, and says nothing of any one energy's accuracy. The simpler comparisons of rates that are given here weren't tested themselves, and neither they nor the methods' agreement should be read as a forecast of whether or where a film grows. Each surface is one small, ideal patch, which is taken to stay as it is. A rate is that of the most reactive site that was found, however scarce, so a face with few such sites can seem as reactive as one with many. Steps, grain boundaries, dirt, later reactions, the precursor's decomposition in the gas and the growth of nuclei are left out, so a ratio of first steps' rates isn't a film's selectivity. This method's transition states missed our check against measurements: r²SCAN+rVV10 put 18 of 19, mostly of small molecules on silicon and metals, lower against the gas than experiments do, and was off by 0.38 eV on average (76% of their mean size, or 3.7 decades in a rate at 250 °C), and rev-vdW-DF2 by 0.30 eV (59%). A second check judged r²SCAN+rVV10's mean errors by pass marks that we fixed beforehand. Its measurements are mostly of small molecules, and its desorptions mostly of weakly bound ones, near 200 K. The 55 free-energy barriers to desorption from metals were 22% off, mostly too high, which passes, but is no better than guessing one value for all (rev-vdW-DF2 was 30% off, mostly too low, and misses). Without Au and Ag r²SCAN+rVV10's error is 32%, which would miss. The 31 on bare oxides and graphite were 18% off, which passes (rev-vdW-DF2 was 29% off, and misses). The 20 prefactors of desorption were 1.5 decades off, mostly too high, which only just passes, but is no better than guessing one value for all. The 16 free-energy barriers to a first reaction on metals were 26% off, mostly too low, which misses (rev-vdW-DF2 was 26% off, mostly too low, and misses). The 14 free-energy barriers to a layer's decomposition on metals were 51% off, mostly too high, which misses, and is no better than guessing one value for all (rev-vdW-DF2 was 50% off, and misses). The worst was four times too high, in a perfect layer that left its fragments no free site, and 3 more layers gave no value. The 10 chances that a precursor reacts at a collision were 4.2 decades off, too high in 8, which misses, and is no better than guessing one value for all (rev-vdW-DF2 was 4.0 decades off, too high in 8, and misses). About half of those references are our estimates from the dose that saturates a face, whereas the calculation is for its best site. The 12 chances that H₂ or CH₄ reacts at a collision with a metal were 1.6 decades off, too high in 12, which passes (rev-vdW-DF2 was 1.0 decades off, too high in 10, and passes). The 43 full layers' densities were 27% off, which misses. On metals the outcome was right for 42 of 43 molecules that react on heating, and 18 of 27 that leave whole, which misses. Another 5 of its slowest cases hadn't ended. No rate was checked for a precursor of Mo, Ru or Hf, on a native oxide, or for any precursor on a layer. The SiO₂ slab isn't in its lowest form. The values here count from the slab as it was prepared, unless they say otherwise.", "definitions": "Energies are electronic ones, in eV, with no zero-point term. A binding energy, a top and a reaction energy count from the surface and the molecule apart, and are negative where they lie lower. A reaction's top is its highest saddle, or what stands in for one, and its products may lie higher still. Its barrier is that top above the whole molecule's bound state, as it's given. No barrier was searched between that state and the gas or a path's start, so the desorption barrier is taken as the binding's size. A reaction's values are those of the site where its path was followed, and its product may lie lower at another. A table of the fastest reaction's rates takes each method's own fastest at each temperature. A star marks what is bound to the surface, and ·H a molecule or ligand that has taken up a hydrogen.", "rates": {"about": "Rates are by transition-state theory, from each named method's energies on r²SCAN+rVV10's structures, with a value for each temperature. The spread is the range of the methods' logarithms. rev-vdW-DF2 and optB88-vdW are close kin, so their agreement shows little. Gases are ideal, with their translation, rigid rotation, symmetry number and spin. Calculated vibrations are r²SCAN+rVV10's harmonic ones, of the whole molecule and of the surface's light atoms that it engages. A small imaginary one counts as real, and any under 50 cm⁻¹ is raised to that. Estimated vibrations come from a rule of ours, which turns a gas's rigid motions into soft vibrations and is fitted to calculated ones, so their prefactors are only typical ones. On 919 calculated states, most of them outside that fit, it misses the free energy's thermal part by 12% on average (about 13-fold in a rate at 280 °C), and by far more with bulky ligands, so it's shifted to match a like calculated state where there is one. Where H₂ meets a precursor's fragment, the estimate for a top or an added product is instead the median of the like calculated ones, which misses those by 7% on average. Every site is taken to cover 0.2 nm², to match the calculated one, to ignore its neighbours and to trap each molecule that strikes it while it's empty. Desorption follows from that by detailed balance. “At once” marks a constant over kT/h, about 10¹³ s⁻¹, where this theory fails and no spread is given. A reaction's rate is how fast an unreacted site is converted for good, if that were its only reaction. A product can fall back until its by-product leaves, or until a further step uses it up, which is assumed to take a second. Only the time that a site spends unreacted is counted, so a rate can exceed that step's. The rate includes the wait for a molecule, so it can't exceed the collisions, and methods that all reach that limit may still differ on the barrier. Tunnelling, other conformers and a weakly bound molecule's free gliding are left out, so the spread isn't the whole error. These are single steps on an ideal face, and not rates of growth.", "celsius": [150, 250, 350], "pressures_Pa": {"precursor": 10, "co-reactant": 100}}, "surfaces": {"oxidised Ru": {"is": "a disordered RuO₂ layer on Ru(0001), with 3.8 OH per nm² (a model of ruthenium's native oxide)", "note": "This is one patch of 1.6 nm², whose sites differ from each other and from other patches', and it has many forms of much the same energy. Its thickness and oxygen content were set, and not calculated. In r²SCAN+rVV10 some of its Ru have weak moments, which weren't checked against a measurement.", "work_function_eV": {"r²SCAN+rVV10": 5.54}}, "SiO₂": {"is": "amorphous SiO₂ with 4.1 OH per nm²", "note": "This is one patch of 1.5 nm² of one glass, whose sites differ from each other and from other patches'. It has strained small rings, and hollows about 5 Å deep.", "slab's_band_edges_from_the_vacuum_eV": {"r²SCAN+rVV10": {"highest_filled": -8.15, "lowest_empty": -1.93}, "HSE06-D3(BJ)": {"highest_filled": -9.09, "lowest_empty": -1.75}}}}, "precursor_on_the_clean_surfaces": {"oxidised Ru": {"cell": "1.57 nm², 132 atoms before the gas, 1×1 k-points and 540 eV", "doubts": ["Some of these results are doubtful; see the notes after them."], "whole_molecule": {"held_by": "1 bond between its C and the face's Ru, 1 bond between its N and the face's Ru and 1 bond between its Mo and the face's O", "shortest_distances_Å": {"its C to the face's Ru": 1.86, "its N to the face's Ru": 1.88, "its Mo to the face's O": 1.97}, "its_most_stretched_bond": "Mo–C, by 25%", "bader_charge_of_the_bound_molecule_e": 0.53, "binding_energy_eV": {"r²SCAN+rVV10": -2.16, "rev-vdW-DF2": -1.63, "optB88-vdW": -1.83, "spread": "0.53 eV (25%)"}, "vibrations": "calculated", "desorption": {"log10_prefactor_per_second_at_250_C": 19.8, "log10_rate_constant_per_second": {"r²SCAN+rVV10": [-4.8, -0.1, 3.1], "rev-vdW-DF2": [1.6, 5.1, 7.4], "optB88-vdW": [-0.8, 3.1, 5.8], "spread": [6.4, 5.2, 4.3]}}}, "fastest_reaction_by_r²SCAN+rVV10_at_250_C": {"equation": "Mo(MeCp)(CO)₂(NO) → Mo(MeCp)(CO)(NO)* + CO*, and then CO leaves to the gas", "doubts": ["Some of these results are doubtful; see the notes after them."], "sort": "scission of its Mo–CO bond", "lengths_at_its_top_Å": {"Mo–C, parting": 2.27}, "reaction_energy_with_the_by_product_in_the_gas_eV": {"r²SCAN+rVV10": -1.2, "rev-vdW-DF2": -0.84, "optB88-vdW": -1.14, "spread": "0.36 eV (30%)"}, "desorption_barrier_of_the_by_product_eV": {"r²SCAN+rVV10": 1.1, "rev-vdW-DF2": 0.94, "optB88-vdW": 0.95, "spread": "0.16 eV (15%)"}, "vibrations": "calculated", "log10_prefactor_per_second_at_250_C": 14.1, "notes_on_the_results": {"doubts": ["Its by-product was taken away and the rest relaxed. A short scan of any bond that held it met nothing harder than the reaction itself, but no saddle was searched for, so the rate is an upper limit.", "Its reaction energy is that of a lower form of the product, to which no way was calculated."]}}, "other_reactions": [{"equation": "Mo(MeCp)(CO)₂(NO) → Mo(MeCp)(CO)₂* + NO*", "r²SCAN+rVV10": {"reaction_energy_eV": -1.0}, "notes_on_the_results": {"doubts": ["At 250 °C its product mostly falls back."]}}, {"equation": "Mo(MeCp)(CO)₂(NO) → C₈H₆MoNO₃* + H*, by C–H scission, and then H₂O leaves to the gas, taking the face's OH with it", "doubts": ["Some of these results are doubtful; see the notes after them."], "r²SCAN+rVV10": {"reaction_energy_with_the_by_product_in_the_gas_eV": -0.55}, "notes_on_the_results": {"doubts": ["Its by-product was taken away and the rest relaxed. A short scan of any bond that held it met nothing harder than the reaction itself, but no saddle was searched for, so the rate is an upper limit."]}}, {"equation": "Mo(MeCp)(CO)₂(NO) → Mo(MeCp)(CO)(NO)* + CO", "doubts": ["Some of these results are doubtful; see the notes after them."], "r²SCAN+rVV10": {"reaction_energy_with_the_by_product_in_the_gas_eV": -0.05, "the_same_with_the_product_settled_to_a_lower_form_which_the_rates_do_not_use_eV": -1.67}, "notes_on_the_results": {"doubts": ["Another proposed path, which might be lower, came to nothing in DFT."]}}], "notes_on_the_results": {"doubts": ["The face has rearranged under the bound molecule, in that 1 of its Ru–O bonds parted. The binding includes that, and no barrier to it was searched for.", "The bound molecule has a bond far longer than in the gas (Mo–C, by 25%), so it's only loosely called whole.", "In r²SCAN+rVV10 the sizes of the face's moments grow by 2 μB in all under the bound molecule, and the binding includes that change."]}}, "SiO₂": {"cell": "1.45 nm², 101 atoms before the gas, 1×1 k-points and 540 eV", "doubts": ["Some of these results are doubtful; see the notes after them."], "whole_molecule": {"held_by": "2 hydrogen bonds between its O and the face's H", "shortest_distances_Å": {"its O to the face's H": 1.76}, "its_most_stretched_bond": "N–O, by 3%", "bader_charge_of_the_bound_molecule_e": 0.03, "binding_energy_eV": {"r²SCAN+rVV10": -1.17, "rev-vdW-DF2": -1.04, "optB88-vdW": -1.4, "HSE06-D3(BJ)": -1.32, "ωB97M-V": -1.34, "spread": "0.36 eV (31%)"}, "vibrations": "calculated", "desorption": {"log10_prefactor_per_second_at_250_C": 19.3, "log10_rate_constant_per_second": {"r²SCAN+rVV10": [6.5, 9.0, 10.6], "rev-vdW-DF2": [8.1, 10.2, 11.7], "optB88-vdW": [3.7, 6.7, 8.7], "HSE06-D3(BJ)": [4.7, 7.5, 9.4], "ωB97M-V": [4.5, 7.3, 9.2], "spread": [4.4, 3.5, 3.0]}}}, "fastest_reaction_by_r²SCAN+rVV10_at_250_C": {"equation": "O–H* + Mo(MeCp)(CO)₂(NO) → O–Mo(CO)₂(NO)* + MeCpH", "sort": "exchange of its MeCp with the face's O–H", "lengths_at_its_top_Å": {"O–H, parting": 0.98, "H–C, forming": 1.93, "Mo–O, forming": 2.52}, "reaction_energy_with_the_by_product_in_the_gas_eV": {"r²SCAN+rVV10": 0.56, "rev-vdW-DF2": 0.67, "optB88-vdW": 0.36, "HSE06-D3(BJ)": 0.55, "ωB97M-V": 0.63, "spread": "0.31 eV (55%)"}, "desorption_barrier_of_the_by_product_eV": {"r²SCAN+rVV10": 1.0, "rev-vdW-DF2": 0.9, "optB88-vdW": 1.02, "HSE06-D3(BJ)": 0.94, "ωB97M-V": 1.04, "spread": "0.14 eV (14%)"}, "vibrations": "calculated", "log10_prefactor_per_second_at_250_C": 14.2}, "other_reactions": [{"equation": "Mo(MeCp)(CO)₂(NO) → Mo(MeCp)(CO)(NO)* + CO", "doubts": ["Some of these results are doubtful; see the notes after them."], "r²SCAN+rVV10": {"reaction_energy_with_the_by_product_in_the_gas_eV": 0.7}, "notes_on_the_results": {"doubts": ["Another proposed path, which might be lower, came to nothing in DFT."]}}], "notes_on_the_results": {"doubts": ["D3's coefficients for Mo switch near these structures, by a step of about 0.09 eV for each such atom, so HSE06-D3(BJ)'s values are less sure."]}}}, "co_reactant_on_the_clean_surface": {"oxidised Ru": {"cell": "1.57 nm², 132 atoms before the gas, 1×1 k-points and 540 eV", "whole_molecule": {"held_by": "no bond or hydrogen bond, going by distances", "shortest_distances_Å": {"its H to the face's Ru": 1.98}, "its_most_stretched_bond": "H–H, by 6%", "bader_charge_of_the_bound_molecule_e": 0.08, "binding_energy_eV": {"r²SCAN+rVV10": -0.27, "rev-vdW-DF2": -0.15, "optB88-vdW": -0.15, "spread": "0.12 eV (44%)"}, "vibrations": "calculated", "desorption": {"log10_rate_constant_per_second": {"r²SCAN+rVV10": ["at once", "at once", "at once"], "rev-vdW-DF2": ["at once", "at once", "at once"], "optB88-vdW": ["at once", "at once", "at once"]}}}, "fastest_reaction_by_r²SCAN+rVV10_at_250_C": {"equation": "OH* + H₂ → H* + H₂O", "sort": "condensation of its H–H with the face's O–H group", "lengths_at_its_top_Å": {"H–H, parting": 0.86, "H–O, forming": 1.56, "Ru–H, forming": 1.87}, "barrier_eV": {"r²SCAN+rVV10": 0.54, "rev-vdW-DF2": 0.55, "optB88-vdW": 0.61, "spread": "0.07 eV (13%)"}, "top_eV": {"r²SCAN+rVV10": 0.27, "rev-vdW-DF2": 0.4, "optB88-vdW": 0.46, "spread": "0.19 eV (70%)"}, "reaction_energy_with_the_by_product_in_the_gas_eV": {"r²SCAN+rVV10": 0.39, "rev-vdW-DF2": 0.43, "optB88-vdW": 0.5, "spread": "0.11 eV (28%)"}, "desorption_barrier_of_the_by_product_eV": {"r²SCAN+rVV10": 1.27, "rev-vdW-DF2": 1.13, "optB88-vdW": 1.16, "spread": "0.14 eV (11%)"}, "vibrations": "calculated", "log10_prefactor_per_second_at_250_C": 12.2}, "log10_rate_of_the_fastest_reaction_per_site_per_second": {"r²SCAN+rVV10": [-0.8, 0.0, 0.5], "rev-vdW-DF2": [-2.4, -1.3, -0.6], "optB88-vdW": [-3.0, -1.8, -1.0], "spread": [2.2, 1.8, 1.5]}, "other_reactions": [{"equation": "H₂ → H* + H*", "r²SCAN+rVV10": {"top_eV": -0.2, "reaction_energy_eV": -0.72}, "notes_on_the_results": {"doubts": ["At 250 °C its product mostly falls back."]}}]}}, "co_reactant_on_what_the_precursor_leaves_at_250_C": {"SiO₂": {"cell": "1.45 nm², 107 atoms before the gas, 1×1 k-points and 540 eV", "whole_molecule": {"held_by": "no bond or hydrogen bond, going by distances", "shortest_distances_Å": {"its H to the face's Mo": 2.08}, "its_most_stretched_bond": "H–H, by 4%", "bader_charge_of_the_bound_molecule_e": 0.01, "binding_energy_eV": {"r²SCAN+rVV10": -0.31, "rev-vdW-DF2": -0.26, "optB88-vdW": -0.26, "HSE06-D3(BJ)": -0.32, "ωB97M-V": -0.34, "spread": "0.08 eV (26%)"}, "vibrations": "calculated", "desorption": {"log10_prefactor_per_second_at_250_C": 14.9, "log10_rate_constant_per_second": {"r²SCAN+rVV10": [12.5, 12.9, "at once"], "rev-vdW-DF2": ["at once", "at once", "at once"], "optB88-vdW": ["at once", "at once", "at once"], "HSE06-D3(BJ)": [12.4, 12.9, "at once"], "ωB97M-V": [12.1, 12.6, 13.0]}}}, "fastest_reaction_by_r²SCAN+rVV10_at_250_C": {"equation": "Mo(CO)₂(NO)* + H₂ → Mo(CO)(NO)(H₂)* + CO", "doubts": ["Some of these results are doubtful; see the notes after them."], "sort": "displacement of the fragment's CO", "lengths_at_its_top_Å": {"Mo–C, parting": 3.67, "Mo–H, forming": 1.73}, "barrier_eV": {"r²SCAN+rVV10": 1.64, "rev-vdW-DF2": 1.67, "optB88-vdW": 1.64, "HSE06-D3(BJ)": 1.52, "ωB97M-V": 1.22, "spread": "0.45 eV (27%)"}, "top_eV": {"r²SCAN+rVV10": 1.33, "rev-vdW-DF2": 1.42, "optB88-vdW": 1.38, "HSE06-D3(BJ)": 1.2, "ωB97M-V": 0.88, "spread": "0.54 eV (41%)"}, "reaction_energy_with_the_by_product_in_the_gas_eV": {"r²SCAN+rVV10": 1.46, "rev-vdW-DF2": 1.47, "optB88-vdW": 1.54, "HSE06-D3(BJ)": 1.33, "ωB97M-V": 1.03, "spread": "0.51 eV (35%)"}, "desorption_barrier_of_the_by_product_eV": {"r²SCAN+rVV10": 0.33, "rev-vdW-DF2": 0.28, "optB88-vdW": 0.38, "HSE06-D3(BJ)": 0.2, "ωB97M-V": 0.29, "spread": "0.18 eV (55%)"}, "vibrations": "calculated", "log10_prefactor_per_second_at_250_C": 13.2, "notes_on_the_results": {"doubts": ["Its saddle is very loose, or another motion's."]}}, "log10_rate_of_the_fastest_reaction_per_site_per_second": {"r²SCAN+rVV10": [-12.1, -8.9, -6.8], "rev-vdW-DF2": [-13.1, -9.7, -7.5], "optB88-vdW": [-12.6, -9.4, -7.2], "HSE06-D3(BJ)": [-10.6, -7.7, -5.8], "ωB97M-V": [-6.7, -4.6, -3.2], "spread": [6.4, 5.1, 4.3]}, "other_reactions": [{"equation": "Mo(CO)₂(NO)* + H₂ → MoH(CO)₂(NO)* + H*, with that H on an atom that held the fragment", "r²SCAN+rVV10": {"top_eV": 0.67, "reaction_energy_eV": 0.55}, "notes_on_the_results": {"doubts": ["At 250 °C its product mostly falls back."]}}]}}, "comparison": {"about": "These are calculated steps on ideal slabs, and no forecast of whether or where a film grows, even where the methods agree. A rule that we built on such steps called 22 of 50 published cases of selective deposition rightly (44%), where always saying “no selectivity” gets 25. What follows comes from the same states as the rates above. The precursor's uptake is how often an empty site gains it for at least a second. Where the bound molecule stays that long, every collision is assumed to count, less any that a calculated saddle before that state turns back. Otherwise it's the collisions times the chance of its likeliest reaction that leaves its central atom there. It has a range where a product can fall back or carry that atom off, or where the whole molecule, if it ignored its neighbours, would fill most sites but leaves within a second, as the further step that uses that state up takes a second or no time. Where r²SCAN+rVV10 has a by-product leave within that second, its calculated exit is the further step, and gives no range.", "log10_of_the_precursor's_uptake_on_oxidised Ru_over_that_on_SiO₂": {"r²SCAN+rVV10": [13.4, 11.8, "9.5 to 10.7"], "rev-vdW-DF2": ["13.3 to 15.3", 10.6, 8.8], "optB88-vdW": ["0.0 to 11.1", 9.8, 8.6], "spread": [13.4, 2.0, 2.1]}, "at_250_C": "By r²SCAN+rVV10, on oxidised Ru the precursor binds by 2.2 eV and stays, and is assumed to be taken up at every collision, which is an upper limit, as any barrier on its way in is left out. On oxidised Ru its bound state already has a bond far longer than in the gas, and so is partly reacted. On oxidised Ru the face has to rearrange to reach its bound state. On SiO₂ the precursor is taken up by reacting (O–H* + Mo(MeCp)(CO)₂(NO) → O–Mo(CO)₂(NO)* + MeCpH), at about 10^-8 s⁻¹. Its calculated uptake is at least tenfold faster on oxidised Ru by all 3 methods."}, "run_times": {"about": "Measured hours of all the calculations that this pair draws on, most of which other records share. A card is a GPU.", "programs": ["dft", "dft", "PET-MAD-S 1.6.0", "PET-OMat-S 1.0.0", "dft-python", "dft-python", "simple-dftd3 1.7"], "r²SCAN+rVV10": {"core_hours": 5534.09, "card_hours": 0.94}, "rev-vdW-DF2": {"core_hours": 135.92}, "optB88-vdW": {"core_hours": 181.21}, "HSE06-D3(BJ)": {"core_hours": 53.0, "card_hours": 0.01}, "ωB97M-V": {"core_hours": 202.15, "card_hours": 0.01}, "searches, and other runs": {"core_hours": 1624.08, "card_hours": 0.13}}}